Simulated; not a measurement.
{"formula": "ZrTiGa", "space_group": "P6_3/mmc", "property": "optical response and colour of a metal", "method": {"name": "r²SCAN", "program": "dft", "known_error": "In our tests on 21 metals, its reflectance near 633 nm missed the measured one by 4 percentage points in the median, but by 19 to 28 in copper, TiN and AuAl₂, and in an earlier test by 38 in VN."}, "notes": ["The spectrum is that of independent particles, without local fields or spin–orbit coupling. The free electrons' damping isn't calculated, but taken as 0.1 eV. The transitions between bands are smeared by 0.1 eV, and their lifetimes, which would smooth peaks and dips, are left out.", "A reflectance is a flat surface's at normal incidence, and the colour is that of its mirror reflection in daylight. They and ε are means over polarisations. The film is free-standing and has that mean ε, and the sunlight is AM1.5G. The sphere is far smaller than the wavelength, and a value for a range is a mean over photon energy. The dip is the lowest clear local minimum from 390 to 750 nm, and its place is only rough.", "These are the figures of the magnetic order that is given, and can change much with that order. The plasma energy and colour can be far off if the moments are false.", "The lowest plasmon is taken as the first energy at which ε₁ rises through zero with an ε₂ under 2, or under 5 if that zero is sharp. The strongest peak of energy loss can lie far higher. Over 8 eV ε₁ often grazes zero, so the plasmon can be many eV wide, and another zero could have counted. Its energy hasn't been tested against measurement."], "caution": "The crystal's structure or ground state is in some doubt; see the notes after the results.", "structure": {"cell": {"a": 4.632, "c": 5.795}, "sites": [["Zr", "2a", 0, 0, 0], ["Ti", "2c", "1/3", "2/3", 0.25], ["Ga", "2d", "1/3", "2/3", 0.75]], "relaxed_in": "r²SCAN", "starting_structure": "a calculated one from the Alexandria database"}, "values": {"unscreened_plasma_energy_of_free_electrons_eV": 3.6, "least_unscreened_plasma_energy_over_polarisations_eV": 3.02, "polarisation_of_plasmon_and_onset": "along c", "lowest_plasmon_eV": 16.73, "interband_onset_eV": null, "reflectance_percent": {"450 nm": 53, "550 nm": 52, "633 nm": 52, "650 nm": 53}, "permittivity_at_633_nm": {"ε1": 3.0, "ε2": 21}, "dip_in_reflectance": {"wavelength_nm": 410, "reflectance_percent": 46}, "interband_ε2": {"0.5 eV": 32, "0.75 eV": 21, "1 eV": 30, "1.25 eV": 27, "1.5 eV": 27, "2 eV": 20, "3 eV": 14, "5 eV": 7.8}, "colour_CIELAB": {"L*": 77, "a*": -1, "b*": 0, "C*": 1}, "sunlight_absorbed_by_an_opaque_piece_percent": 45, "daylight_through_a_10_nm_film_percent": 22, "width_of_hyperbolic_range_eV": 0.0, "absorption_of_a_small_sphere_in_water_um2_per_um3": {"400 to 700 nm": 14, "700 to 1350 nm": 4.7}, "mean_interband_ε2_from_800_to_2500_nm": 26}, "ground_state": {"method": "r²SCAN", "program": "dft", "energy_above_hull_meV_per_atom": 70, "magnetic_order": "antiferromagnetic", "kind_of_order_is_decided_in_this_method": false}, "notes_on_the_results": {"notes": ["The free electrons' plasma energy is 3.60 eV (3.0 across c and 4.5 along c). The plasmon is given for light polarised along c, where the crystal conducts best. That polarisation's ε₁ first rises through zero at 0.90 eV, but with an ε₂ of 22 that is too damped to count as a plasmon. The lowest zero that is sharp, or has little loss, is the plasmon at 16.73 eV.", "Up to 8 eV, the mean ε₂ of the transitions between bands has local peaks of 29 at 1.1 eV and 11 at 5.8 eV. For light polarised along c, the ε₂ of the transitions between bands is already over 1 at 0.3 eV, the lowest energy that is looked at, so no onset is given. A clear window, in which it stays under 1 just above the plasmon, is looked for only where the plasmon lies under 5 eV.", "At 633 nm, depending on the polarisation, it reflects 54% across c and 47% along c, a contrast of 7 points.", "The absorption of a small sphere of it in water has no strong, clear peak between 0.5 and 5 eV, but rises to 62 μm² per μm³ by 5 eV. The sphere's plasmon needs ε₁ near −3.5 and a small ε₂.", "From 5.11 eV to 5.72 eV, ε₁ is negative for one polarisation and positive for another, and that is the widest of several such stretches. But to count as hyperbolic it has to be larger in size than ε₂ in both, and no such range is 0.05 eV wide. Within that stretch it comes nearest at 5.28 eV, where ε is 1.6 + 7.4i across c and −1.8 + 8.8i along c.", "The remaining notes are on the crystal's structure and ground state.", "The crystal lies 70 meV per atom above another structure of this formula, one from Alexandria in space group P4/nmm.", "The magnetic order is undecided, since the lowest states are too close to rank with confidence. DFT often gives a metal weak moments that the real one lacks, so this one's may not be real."]}, "run_times": {"this_property": ["r²SCAN single point with independent-particle optics (6 atoms, 1,089 k-points, 91 bands, k·p interpolation between the k-points, spin-polarised): 2.5 min on 4 vCPUs (Intel Xeon)."]}}